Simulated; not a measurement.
{"step": "O–H → H on another O, sought towards the channel's middle, in a cell of charge +1", "site": "one of the stack's own O atoms", "place": "6.4 Å into the amorphous InGaZnO₄ from interface 1, amorphous InGaZnO₄ under amorphous SiO₂", "stack": "amorphous SiO₂ on amorphous InGaZnO₄", "series": ["a proton's hop in amorphous InGaZnO₄, towards the channel's middle, in a stack of amorphous SiO₂ on amorphous InGaZnO₄, by its depth at interface 1, amorphous InGaZnO₄ under amorphous SiO₂"], "model": "The clean cell has 245 atoms and is 11.0 × 11.0 Å in the plane. It repeats 14 Å of amorphous InGaZnO₄ and 12 Å of amorphous SiO₂, with no vacuum. The periodic stack has 14 Å of amorphous InGaZnO₄ and 12 Å of amorphous SiO₂, with two abrupt interfaces and no hydrogen. Both glasses were melted and quenched together, with walls to keep their cations from mixing, on the learned potential NEP89, and then annealed on the learned potential PET-MAD, while a restraint kept the layers from polarising along the normal. This one was chosen from 8 that r²SCAN relaxed, by their energies, gaps, built-in fields and odd coordinations. r²SCAN aged it by keeping whichever of 644 local disturbances lowered it, and relaxed its atoms and its period at a fixed area. The disorder of so small a cell leaves a built-in field of about 0.6 V/nm in the amorphous SiO₂, in r²SCAN. It is one model of many possible local structures.", "method": "Plane-wave PAW DFT in our DFT code, with waves that fade out about a cutoff of 510 eV and end at 561, the one k-point (¼, ¼, ¼) and 0.01 eV of Gaussian smearing. A model of springs sketched routes for this step, with its possible partners and the sides from which they meet. A learned potential followed those, and proposed 3 routes. The meta-GGA r²SCAN took a single point at each one's top, and relaxed the ends of each, with all atoms free in a fixed lattice. It ran a climbing-image nudged elastic band of five inner images on 1 of them. The screened hybrid HSE06 then relaxed that route's ends and band again. The values in the double range-separated hybrid HISS are single points on HSE06's structures. A charge's periodic images are removed by this study's own solution of Komsa and Pasquarello's model for layered dielectrics. A band edge is the bulk's in the same functional, lined up by the potential in its layer. Every functional's start, top and end were solved with a search for lower electronic states. This is one step at one site of one model, and another mechanism can be lower. The energies have no vibrations, tunnelling or temperature.", "known_errors": "Against 10 measured activation energies of H₂'s reaction with dangling bonds and of the H's loss, with zero-point terms, HSE06 was 0.35 eV off on average (16% of their size). That missed our marks, but beat predicting no change between like cases. The others' mean misses were: HISS 0.36 eV (17%), r²SCAN 0.39 eV (18%). At the Si and Ge of a channel, its barriers counted from H₂ in the gas were on average 0.33 eV too low (21%), and its energies to free an H atom 0.48 eV too high (18%). Some of the measured barriers count from H₂ dissolved in the oxide, which could move that first error by 0.1 eV (6%) either way. Those are all in Si, SiGe, SiC or SiO₂, and no other material's, passivant's or step's energy was checked. In 162 cases drawn at random, a wider search from another seed found a top over 0.1 eV lower in r²SCAN for 11, by up to 1.05 eV (65% of its barrier). In 124 cases, VASP's r²SCAN barrier on the same structures differed by 0.01 eV on average (0.9%).", "notes": ["In HSE06 and r²SCAN the start lies under 0.03 eV below the top, and so is hardly a minimum."], "conventions": "The reaction energy is the end's less the start's. Each is this route's own local minimum, with the reactants or the products side by side, and their lowest form can lie well under it. Atoms keep their numbers in the clean stack, but for added ones and the site's own H, which follow those, and z runs across the layers. Each near atom is given in one periodic image, so a bond may cross the cell's edge. An IAO charge is an atom's charge in our DFT code's intrinsic atomic orbitals. This thin cell's gap is wider than the bulk's, so it can hold a carrier on atoms that it would leave in a thick layer.", "bonds_in_HSE06": {"broken": ["Zn48–O114", "O231–H246"], "formed": ["Zn48–O231", "O225–H246"]}, "barrier_eV": {"HSE06": 0.02, "HISS": 0.03, "r²SCAN": 0.02}, "reverse_barrier_eV": {"HSE06": 0.31, "HISS": 0.38, "r²SCAN": 0.3}, "reaction_energy_eV": {"HSE06": -0.28, "HISS": -0.35, "r²SCAN": -0.28}, "agreement_of_the_functionals": {"spread_of_the_barrier": "0.01 eV, where HSE06's barrier is 0.02 eV", "all_give_the_reaction_energy_one_sign": true}, "paths": {"HSE06": {"distance_along_it_angstrom": [0.0, 0.27, 0.54, 0.87, 1.17, 1.41, 1.75], "uncorrected_energy_eV": [0.0, 0.02, -0.06, -0.11, -0.22, -0.29, -0.3], "lengths_angstrom": {"Zn48–O114": [2.15, 2.16, 2.2, 2.43, 2.69, 2.9, 2.98], "Zn48–O231": [3.07, 3.12, 2.99, 2.63, 2.27, 2.07, 2.05], "O225–H246": [1.45, 1.23, 1.03, 0.99, 0.98, 0.97, 0.97], "O231–H246": [1.04, 1.17, 1.48, 1.69, 1.84, 1.92, 1.94]}}, "r²SCAN": {"distance_along_it_angstrom": [0.0, 0.26, 0.53, 0.8, 1.14, 1.38, 1.67], "uncorrected_energy_eV": [0.0, 0.02, -0.06, -0.1, -0.22, -0.29, -0.3], "lengths_angstrom": {"Zn48–O114": [2.15, 2.16, 2.21, 2.39, 2.68, 2.86, 2.95], "Zn48–O231": [3.05, 3.08, 2.96, 2.66, 2.25, 2.08, 2.04], "O225–H246": [1.45, 1.24, 1.04, 1.0, 0.98, 0.97, 0.97], "O231–H246": [1.05, 1.18, 1.48, 1.68, 1.87, 1.97, 1.99]}}}, "hydrogen's_vibrations_in_r²SCAN": {"moving_atoms_with_all_others_held": ["H246"], "harmonic_modes_per_cm": {"start": [1022, 1405, 2085], "top": ["207i", 1217, 1547], "end": [610, 980, 3476]}, "zero_point_energy_to_add_eV": {"barrier": {"H": -0.108, "D": -0.077}, "reverse_barrier": {"H": -0.143, "D": -0.101}, "reaction_energy": {"H": 0.034, "D": 0.024}}}, "rates": {"about": "Estimates as (kT/h) exp(−barrier/kT), with any zero-point term above, and with no entropy or tunnelling. They are for atoms that already lie as at that end, so the supply of a reactant isn't in them. A barrier under 0.15 eV has none, nor has a path with no top between its ends, or an end that is held or that lies over a dip. The isotope ratio is from the harmonic partition functions of the modes above. An error of 0.1 eV is a factor of 18 at 125 °C, and of 6 at 400 °C.", "reverse at 125 °C": {"log10_per_second": {"HSE06": 10.8, "HISS": 9.9, "r²SCAN": 10.9}, "spread_in_decades": 1.0, "rate_over_that_with_D_for_every_moving_H": 3.8}, "reverse at 400 °C": {"log10_per_second": {"HSE06": 11.9, "HISS": 11.4, "r²SCAN": 12.0}, "spread_in_decades": 0.6, "rate_over_that_with_D_for_every_moving_H": 2.4}}, "electrons_in_HSE06": {"gap of amorphous InGaZnO₄, eV": 2.62, "start": {"iao_charges": {"H246": 0.35, "O225": -1.14, "O231": -0.79}}, "top": {"iao_charges": {"H246": 0.34, "O225": -1.09, "O231": -0.82}}, "end": {"iao_charges": {"H246": 0.36, "O225": -0.98, "O231": -0.96}}}, "ends_in_HSE06": {"start": [{"atom": "H246", "bonds_angstrom": {"O231": 1.038}}, {"atom": "O225", "bonds_angstrom": {"Zn47": 1.985, "Zn45": 2.029, "In35": 2.147}, "bond_angles_degrees": [94.3, 119.2, 121.0]}, {"atom": "O231", "bonds_angstrom": {"H246": 1.038, "Ga16": 1.87, "In27": 2.134}, "bond_angles_degrees": [88.5, 105.6, 164.6]}], "end": [{"atom": "H246", "bonds_angstrom": {"O225": 0.97}}, {"atom": "O225", "bonds_angstrom": {"H246": 0.97, "Zn47": 2.054, "Zn45": 2.153, "In35": 2.3}, "bond_angles_degrees": [92.2, 94.9, 101.5, 118.1, 125.5, 126.6]}, {"atom": "O231", "bonds_angstrom": {"Ga16": 1.861, "Zn48": 2.052, "In27": 2.102}, "bond_angles_degrees": [87.6, 106.3, 165.3]}]}, "near_atoms_in_HSE06_angstrom": {"start": {"H246": [0.13, -0.06, 0.15], "O231": [0.9, -0.09, 0.85], "O225": [-0.82, 0.1, -0.94], "In27": [1.37, 1.93, 0.34], "Zn47": [0.61, -0.25, -2.27], "Zn45": [-1.92, -1.41, -0.17], "Ga16": [0.72, -1.73, 1.72], "O232": [1.74, 1.29, -1.77], "O121": [-0.62, 2.3, 1.49], "O62": [-0.61, -2.65, 0.84], "O237": [-2.55, -0.4, 1.47], "Ga4": [-2.26, 1.42, 1.5], "In35": [-1.79, 1.6, -2.13], "O74": [-2.5, 2.32, -0.23], "O106": [-1.69, -2.46, -1.92], "O128": [0.11, -1.32, 3.41], "O187": [-0.72, 0.24, -3.66], "O125": [3.68, -0.72, -0.34], "O214": [2.41, -2.41, 2.08], "Zn48": [3.71, -1.11, 1.56], "Zn51": [-2.13, -1.2, -3.4], "O114": [-5.34, -1.93, 1.91]}, "top, those over 0.1 Å from the start": {"H246": [0.0, 0.0, 0.0]}, "end, those over 0.1 Å from the start": {"H246": [-0.28, 0.19, -0.15], "O231": [1.24, -0.03, 1.03], "Zn47": [0.68, -0.2, -2.36], "Zn45": [-2.02, -1.51, -0.12], "In35": [-1.83, 1.68, -2.22], "O125": [3.79, -0.69, -0.42], "Zn48": [3.16, -0.65, 1.41], "O114": [-5.21, -1.9, 2.03]}}, "other_routes_in_r²SCAN": ["Its end relaxed to the start's bonds, or most of the way."], "run_times": ["r²SCAN relaxation in our DFT code (245 atoms): 102 s on 16 vCPUs (AMD EPYC).", "r²SCAN single point with a search for lower states in our DFT code, 4 runs (245 to 246 atoms): 126 to 135 s each on 16 vCPUs (AMD EPYC).", "sketches of the reaction's routes from a model of springs: 3 s on 2 vCPUs (AMD EPYC).", "searches for saddles and their ends with a learned potential, and not DFT (246 atoms): 21 s on one shared H100.", "r²SCAN single point in our DFT code, 3 runs (246 atoms): 31 to 39 s each on 16 vCPUs (AMD EPYC).", "r²SCAN relaxation of a reaction's end in our DFT code, 6 runs (246 atoms): 61 to 98 s each on 16 vCPUs (AMD EPYC).", "r²SCAN elastic band in our DFT code (246 atoms): 779 s on 16 vCPUs (Intel Xeon).", "HSE06 relaxation in our DFT code (245 atoms): 22 s on one H200.", "HSE06 single point with a search for lower states in our DFT code, 3 runs (245 to 246 atoms): 39 to 42 s each on one H200.", "HSE06 relaxation of a reaction's end in our DFT code, 2 runs (246 atoms): 16 to 19 s each on one H200.", "HSE06 elastic band in our DFT code (246 atoms): 76 s on one H200.", "HSE06 single point with a search for lower states in our DFT code (246 atoms): 37 s on one H100.", "HISS single point with a search for lower states in our DFT code (246 atoms): 67 s on one H100.", "HISS single point with a search for lower states in our DFT code, 3 runs (245 to 246 atoms): 53 to 75 s each on one H200.", "r²SCAN displacements of hydrogen in our DFT code, 3 runs (246 atoms): 133 to 139 s each on 16 vCPUs (AMD EPYC)."]}